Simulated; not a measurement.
{"subject": "a clean grain boundary", "material": "Cu (fcc)", "boundary": "Σ33 (554)[1-10] symmetric tilt boundary", "method": "Plane-wave PAW DFT in our DFT code, at 0 K, without vibrations or spin–orbit coupling. The cell is a periodic bicrystal of 148 atoms, with two equivalent boundaries about 17 Å apart. r²SCAN relaxed its atoms (to 0.01 eV/Å, from a shaken start in place of the program's test for saddles) and its third vector, with the other two held at r²SCAN's bulk lattice. The boundary's energy is the bicrystal's excess over the perfect crystal, on the same k-points in the plane. The work of separation is the energy to part one boundary into two faces in the same repeat, so it has no plastic work and no larger reconstruction. The faces are as the cut leaves them, and may keep part of the boundary. r²SCAN relaxed the faces on a coarser mesh, and their energy is on the bicrystal's. The values in PBEsol and RPBE are single points on r²SCAN's structures, scaled evenly to each method's own bulk volume. The bicrystal's mesh has 72 k-points, a Gaussian smearing of 0.15 eV is extrapolated to none, and the smooth cutoff's middle is 450 eV in r²SCAN, 450 eV in PBEsol and 450 eV in RPBE. The search for lower electronic states was on for these energies.", "search": "Potentials only proposed the structures. 9,607 trials, many with annealing, varied the grains' slide and the boundary's number of atoms, in one coincidence cell alone. Most ran on the learned potential NEP89, and the learned potential PET-MAD ranked the best. The first two searches, which were independent, ended on the same energy. r²SCAN relaxed 3 candidates, and this is the lowest that ended soundly, or the simplest within 0.003 J/m² plus 0.7% of it. The cut is the weakest that the potential found among 113 flat and wavy ones, with the two weakest compared in r²SCAN.", "lab_check": "This sort missed its lab check, of clean boundaries in metals. The median of three of our higher-energy boundaries stood for a polycrystal. The energies were measured hot, and ours are at 0 K. Works of separation are unchecked.", "our_tests": "These are of samples from all our crystals. Of 62 boundaries searched again, about three times as long and from other seeds, 4 fell by 3 to 5% in energy and no other by over 1%. In 30, grains 1.7 times as thick changed the energy by 1.3% on average (at most 6.5%), and the excess volume by 0.03 Å (10% of its mean). Relaxing 13 again, with no symmetry and the program's own tolerances and test for saddles, left 12 within 0.5%, while one grain of the other transformed. On six, VASP's r²SCAN was within 3% of our DFT code's in the work of separation, and in the energy within 4%, or 0.003 J/m² for a twin of 0.02.", "doubts": ["Some of these results are doubtful; see the notes after them."], "geometry": {"relation": "The upper grain is the lower one turned by 180° about the boundary's normal.", "disorientation_deg": 59.0, "lower_grain's_directions": {"x": "[1-10]", "y": "[22-5]"}, "r²SCAN_lattice_constants_A": [3.576, 3.576, 3.576], "in_series": ["symmetric tilt about [1-10], at 121.0° (the tilt angle, which is 0° on (001))"]}, "boundary_energy_J_m2": {"r²SCAN": 0.562, "PBEsol": 0.583, "RPBE": 0.453}, "work_of_separation_J_m2": {"r²SCAN": 2.78, "PBEsol": 2.92, "RPBE": 1.94}, "agreement": "The methods agree on the sign of the boundary's energy, and span 23% of r²SCAN's value. The methods agree on the sign of the work of separation, and span 35% of r²SCAN's value.", "r²SCAN_plain_faces": {"about": "r²SCAN relaxed the perfect crystal's slab, 14 Å thick or more and in its smallest repeat, at the flat cut on this plane that the potential found weakest. Where the grains' planes differ, it's the mean of their two slabs. The work to those faces is the work of that cleaving less the boundary's energy.", "work_of_cleaving_the_perfect_crystal_J_m2": 3.35, "work_of_separation_to_those_faces_J_m2": 2.78}, "r²SCAN_form": {"about": "A bond joins atoms within 3.05 Å. An atom is disturbed if its nearest shells, of twelve or more atoms, lie, as a root mean square, over a tenth of the shortest bond from their places in either grain. A hole's radius is the distance from its middle to the nearest nucleus. Counts are for one boundary.", "excess_volume_A3_per_A2": 0.22, "repeat_in_coincidence_cells": 1, "repeat's_area_A2": 51.9, "the_boundary's_plane_is": "a glide plane", "disturbed_atoms_per_nm2": 34.7, "net_bonds_missing_per_nm2": 3.9, "bonds_cut_in_separation_per_nm2": 50.1, "shortest_distances_A": {"bicrystal": {"Cu–Cu": 2.36}, "bulk": {"Cu–Cu": 2.53}}, "roomiest_hole's_radius_A": {"bicrystal": 1.99, "bulk": 1.79}}, "r²SCAN_sites": {"about": "The 12 most disturbed of the boundary's unlike sites, and then the bulk's.", "columns": ["element", "height_over_the_boundary_A", "in_each_repeat", "bonds", "shortest_bond_A", "mean_bond_A", "voronoi_volume_A3", "bader_charge_e"], "rows": [["Cu", 1.27, 2, 12, 2.52, 2.62, 12.8, 0.03], ["Cu", 1.37, 2, 12, 2.47, 2.53, 11.4, -0.01], ["Cu", 1.4, 2, 12, 2.49, 2.55, 11.7, 0.0], ["Cu", 1.38, 2, 12, 2.51, 2.57, 12.0, 0.0], ["Cu", 0.63, 2, 11, 2.36, 2.5, 11.5, -0.02], ["Cu", 2.45, 2, 12, 2.4, 2.54, 11.4, -0.02], ["Cu", 1.14, 2, 11, 2.36, 2.54, 12.1, 0.01], ["Cu", 4.35, 2, 11, 2.4, 2.48, 11.1, -0.03], ["Cu", 3.49, 2, 13, 2.49, 2.64, 12.3, 0.03], ["Cu", 6.2, 2, 12, 2.41, 2.52, 11.2, -0.02], ["Cu", 5.62, 2, 12, 2.49, 2.57, 12.0, 0.02], ["Cu", 0.65, 2, 12, 2.5, 2.52, 11.4, 0.0], ["Cu", "bulk", null, 12, 2.53, 2.53, 11.4, 0.0]]}, "r²SCAN_other_forms": [{"repeat_in_coincidence_cells": 1, "boundary_energy_J_m2": 0.579, "excess_volume_A3_per_A2": 0.2}, {"repeat_in_coincidence_cells": 1, "boundary_energy_J_m2": 0.594, "excess_volume_A3_per_A2": 0.25}], "r²SCAN_structure": {"about": "The relaxed bicrystal, in Cartesian Å. One boundary lies at z = 16.51, and the other at about 0.", "cell": [[2.528, 0.0, 0.0], [0.0, 20.541, 0.0], [0.0, 0.0, 33.017]], "atoms": ["Cu 1.90 17.84 0.63", "Cu 0.63 20.04 0.65", "Cu 1.90 1.69 0.70", "Cu 0.63 3.87 0.79", "Cu 1.90 6.00 1.14", "Cu 1.90 15.05 1.27", "Cu 0.63 8.28 1.37", "Cu 0.63 12.79 1.38", "Cu 1.90 10.54 1.40", "Cu 0.63 16.89 2.45", "Cu 1.90 19.17 2.65", "Cu 0.63 0.83 2.76", "Cu 1.90 3.02 2.86", "Cu 0.63 5.18 3.11", "Cu 1.90 7.39 3.30", "Cu 0.63 9.66 3.42", "Cu 1.90 11.92 3.47", "Cu 0.63 14.15 3.49", "Cu 1.90 16.12 4.35", "Cu 0.63 18.30 4.60", "Cu 1.90 20.48 4.79", "Cu 0.63 2.13 4.91", "Cu 1.90 4.30 5.09", "Cu 0.63 6.50 5.27", "Cu 1.90 8.73 5.41", "Cu 0.63 10.97 5.52", "Cu 1.90 13.18 5.62", "Cu 0.63 15.24 6.20", "Cu 1.90 17.41 6.54", "Cu 0.63 19.56 6.81", "Cu 1.90 1.21 6.94", "Cu 0.63 3.40 7.09", "Cu 1.90 5.59 7.26", "Cu 0.63 7.80 7.41", "Cu 1.90 10.00 7.54", "Cu 0.63 12.20 7.68", "Cu 1.90 14.32 8.07", "Cu 0.63 16.49 8.44", "Cu 1.90 18.61 8.83", "Cu 0.63 0.27 8.97", "Cu 1.90 2.47 9.10", "Cu 0.63 4.68 9.25", "Cu 1.90 6.87 9.42", "Cu 0.63 9.06 9.57", "Cu 1.90 11.25 9.70", "Cu 0.63 13.40 9.97", "Cu 1.90 15.57 10.31", "Cu 0.63 17.63 10.88", "Cu 1.90 19.85 10.99", "Cu 0.63 1.55 11.10", "Cu 1.90 3.77 11.24", "Cu 0.63 5.97 11.42", "Cu 1.90 8.14 11.60", "Cu 0.63 10.33 11.72", "Cu 1.90 12.51 11.91", "Cu 0.63 14.69 12.16", "Cu 1.90 16.66 13.02", "Cu 0.63 18.89 13.04", "Cu 1.90 0.61 13.09", "Cu 0.63 2.88 13.21", "Cu 1.90 5.09 13.40", "Cu 0.63 7.25 13.65", "Cu 1.90 9.44 13.75", "Cu 0.63 11.64 13.85", "Cu 1.90 13.92 14.06", "Cu 0.63 20.27 15.11", "Cu 1.90 18.02 15.13", "Cu 1.90 1.99 15.14", "Cu 0.63 15.76 15.24", "Cu 0.63 4.27 15.37", "Cu 1.90 6.40 15.72", "Cu 0.63 8.58 15.81", "Cu 1.90 10.77 15.86", "Cu 0.63 12.97 15.88", "Cu 0.63 2.70 17.13", "Cu 1.90 0.50 17.15", "Cu 0.63 18.85 17.21", "Cu 1.90 16.67 17.30", "Cu 0.63 14.54 17.64", "Cu 0.63 5.49 17.78", "Cu 1.90 12.26 17.88", "Cu 1.90 7.75 17.89", "Cu 0.63 10.00 17.91", "Cu 1.90 3.65 18.96", "Cu 0.63 1.37 19.16", "Cu 1.90 19.71 19.26", "Cu 0.63 17.52 19.37", "Cu 1.90 15.36 19.61", "Cu 0.63 13.15 19.81", "Cu 1.90 10.88 19.93", "Cu 0.63 8.62 19.98", "Cu 1.90 6.39 20.00", "Cu 0.63 4.42 20.86", "Cu 1.90 2.24 21.11", "Cu 0.63 0.06 21.30", "Cu 1.90 18.41 21.42", "Cu 0.63 16.24 21.60", "Cu 1.90 14.04 21.78", "Cu 0.63 11.82 21.92", "Cu 1.90 9.58 22.03", "Cu 0.63 7.36 22.13", "Cu 1.90 5.30 22.71", "Cu 0.63 3.13 23.05", "Cu 1.90 0.98 23.32", "Cu 0.63 19.33 23.45", "Cu 1.90 17.14 23.60", "Cu 0.63 14.95 23.77", "Cu 1.90 12.75 23.92", "Cu 0.63 10.54 24.05", "Cu 1.90 8.34 24.19", "Cu 0.63 6.22 24.58", "Cu 1.90 4.05 24.95", "Cu 0.63 1.93 25.34", "Cu 1.90 20.27 25.48", "Cu 0.63 18.07 25.61", "Cu 1.90 15.86 25.76", "Cu 0.63 13.67 25.92", "Cu 1.90 11.48 26.07", "Cu 0.63 9.29 26.21", "Cu 1.90 7.14 26.48", "Cu 0.63 4.97 26.82", "Cu 1.90 2.91 27.39", "Cu 0.63 0.70 27.50", "Cu 1.90 19.00 27.61", "Cu 0.63 16.77 27.74", "Cu 1.90 14.57 27.93", "Cu 0.63 12.40 28.11", "Cu 1.90 10.21 28.23", "Cu 0.63 8.03 28.42", "Cu 1.90 5.85 28.67", "Cu 0.63 3.88 29.53", "Cu 1.90 1.65 29.54", "Cu 0.63 19.93 29.60", "Cu 1.90 17.66 29.72", "Cu 0.63 15.45 29.91", "Cu 1.90 13.29 30.16", "Cu 0.63 11.10 30.26", "Cu 1.90 8.90 30.36", "Cu 0.63 6.62 30.56", "Cu 1.90 0.27 31.62", "Cu 0.63 2.52 31.64", "Cu 0.63 18.56 31.65", "Cu 1.90 4.78 31.75", "Cu 1.90 16.27 31.88", "Cu 0.63 14.14 32.22", "Cu 1.90 11.96 32.32", "Cu 0.63 9.77 32.37", "Cu 1.90 7.57 32.39"]}, "notes_on_the_results": {"doubts": ["With all its atoms free, the cleaved cell's thin grains or its second boundary changed, and r²SCAN's work of separation was 2.74 J/m². So the half of it around that boundary was held, which can leave the work a few per cent high.", "On the final mesh the cleaved cell has a force of 0.3 eV/Å left, counting its held atoms.", "The grains are distorted even in their middles (an atom's neighbours lie up to 0.14 Å from their places), so the two boundaries interact. ", "Its other forms may differ from it only in their grains' thickness."]}, "run_times": ["search for the boundary's low forms, on the learned potential NEP89 (in LAMMPS) and the learned potential PET-MAD, 4 runs: 1,493 to 1,980 s each on 16 vCPUs (AMD EPYC, Intel Xeon).", "r²SCAN relaxation of the bulk, in our DFT code (1 atoms): 13 s on 16 vCPUs (AMD EPYC).", "r²SCAN relaxation of one form of the boundary, with single points of it and of the perfect crystal, in our DFT code, 3 runs (148 to 154 atoms): 344 to 356 s each on 32 vCPUs (AMD EPYC).", "r²SCAN single points of the bicrystal and the perfect crystal, in our DFT code, 4 runs (75 to 154 atoms): 61 to 123 s each on one H100.", "search for the weakest cut, on the learned potential PET-MAD, 2 runs (148 atoms): 162 to 169 s each on 16 vCPUs (AMD EPYC).", "r²SCAN relaxation and single point of the cleaved cell, in our DFT code, 4 runs (148 atoms): 836 to 1,759 s each on 32 vCPUs (AMD EPYC, Intel Xeon).", "PBEsol relaxation of the bulk, in our DFT code (1 atoms): 12 s on 16 vCPUs (AMD EPYC).", "PBEsol single points of the bicrystal and the perfect crystal, in our DFT code (75 atoms): 61 s on one H100.", "PBEsol single point of the cleaved cell, in our DFT code (148 atoms): 950 s on 32 vCPUs (Intel Xeon).", "RPBE relaxation of the bulk, in our DFT code (1 atoms): 13 s on 16 vCPUs (AMD EPYC).", "RPBE single points of the bicrystal and the perfect crystal, in our DFT code (75 atoms): 73 s on one H100.", "RPBE single point of the cleaved cell, in our DFT code (148 atoms): 568 s on 32 vCPUs (Intel Xeon).", "search for the perfect crystal's weakest flat cut, on the learned potential PET-MAD (64 atoms): 30 s on 8 vCPUs (AMD EPYC).", "r²SCAN relaxation and single point of the cleaved cell, in our DFT code (64 atoms): 36 s on one H100."]}